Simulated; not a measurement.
{"formula": "FeSe2", "space_group": "Pnnm", "property": "relaxed structure and ground state", "method": {"name": "BEEF-vdW", "program": "VASP 6.6.1", "in_general": "The crystal is relaxed with density functional theory in VASP, a plane-wave PAW code, using BEEF-vdW, a nonlocal van der Waals functional that was trained on molecules, solids and surfaces, with spin. DFT starts from a learned potential's guess (PET-MAD or PET-OMat) where that lies near the starting structure, and from the starting structure too where the guess goes far. A few collinear magnetic orders are tried wherever a moment survives, and the relaxation keeps the starting symmetry unless such an order lowers it. All this is at 0 K, for perfectly ordered crystals, without zero-point energy, spin–orbit coupling or a Hubbard U. VASP gives the energies, forces and stresses, and our own optimiser moves the atoms and the cell, with the stress corrected for the finite cutoff."}, "values": {"volume_Å3_per_atom": 17.03, "density_g_per_cm3": 6.95, "formation_energy_eV_per_atom": -0.259, "band_gap_eV": 0.38, "least_direct_gap_eV": 0.84, "magnetic_order": "none"}, "structure": {"cell": {"a": 4.843, "b": 5.827, "c": 3.622}, "sites": [["Fe", "2a", 0, 0, 0], ["Se", "4g", 0.2168, 0.3681, 0]], "relaxed_in": "BEEF-vdW", "starting_structure": "a measured one from the Crystallography Open Database", "before_relaxation": {"space_group": "Pnnm", "cell": {"a": 4.788, "b": 5.778, "c": 3.582}, "sites": [["Fe", "2a", 0, 0, 0], ["Se", "4g", 0.2148, 0.3692, 0]]}}, "measured": ["Measured at 198 K: a = 4.788 Å, b = 5.778 Å and c = 3.582 Å (Lavina et al., Crystals, 2018; COD 9017436). The relaxed volume is 3.1% larger. In the measured cell, the relaxed fractional coordinates put every atom within 0.02 Å of its measured place."], "notes_on_the_results": {"notes": ["Relaxed FeSe₂: space group Pnnm, 6 atoms in the primitive cell, 17.03 Å³ per atom, 6.95 g/cm³", "Neighbours: Fe has 6 Se (2 at 2.39 and 4 at 2.40 Å) [FeSe₆ octahedron, angles 82 to 98°]. Se has 3 Fe (1 at 2.39 and 2 at 2.40 Å) and 1 Se at 2.60 Å. The shortest Fe–Fe distance is 3.62 Å.", "Formation energy: −0.259 eV per atom, from ferromagnetic bcc Fe (space group Im-3m) and trigonal Se (space group P3_121).", "Magnetism: no moments. No lower state came from starting with parallel or opposed spins.", "Band gap (BEEF-vdW): 0.38 eV, indirect, from a point near k = (0.36, 0, 0) to the zone-boundary point k = (0, 0.5, 0.5). The least direct gap is 0.84 eV, at a point near k = (0.01, 0.44, 0.36). Here k is in the reciprocal axes of the conventional cell."]}, "run_times": {"this_calculation": ["VASP, BEEF-vdW single point, 13 runs: from 22 s (6 atoms, 90 k-points, light settings) to 39 min (12 atoms, 112 k-points, spin-polarised, light settings) on 16 vCPUs, summing to 68 min.", "The learned potential PET-OMat, finite-difference Hessian to precondition DFT's relaxation (6 atoms): 13 s on 4 vCPUs (AMD EPYC).", "VASP, BEEF-vdW relaxation (6 atoms, 90 k-points, 3 steps): 37 s on 16 vCPUs (AMD EPYC).", "VASP, BEEF-vdW single point with band energies (6 atoms, 200 k-points, bands at 340 k-points): 84 s on 16 vCPUs (Intel Xeon).", "Together these used 19 vCPU-hours."]}}